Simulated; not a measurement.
{"step": "SiH2Cl2* → SiH2Cl* + Cl*", "covered_by": "CO*, 12 in the cell, or 9.6 a nm²", "face": "tetragonal WSi₂(112)", "about": "Part of a network of reactions for the thermal atomic layer deposition of WSi2 on itself. The slab was cut from the crystal at rev-vdW-DF2's lattice (a = 3.226, c = 7.858 Å), and is 8.4 Å thick, with its lowest 57% of atoms held and Si outermost. In rev-vdW-DF2 it had the lowest surface energy of 19 endings of 9 low-index faces that aren't polar, each in its smallest cell, at chemical potentials midway between those of the film's equilibria with its two neighbouring solids. In rev-vdW-DF2's tests of this slab with Cl, CO and an adatom, a finer k-mesh than the energies' moved an energy of adsorption by up to 0.005 eV (0.3%), a wider cell (where the site was the same) by 0.04 eV (2.4%), and more held layers by 0.09 eV (5.5%), where the percentages are of those energies' mean size. Its outer atoms shift off their symmetric places, in patterns that lie within 0.02 eV a cell of one another. The film is taken to be this form of the crystal, though it may grow in another, or be amorphous.", "method": "Plane-wave PAW DFT in our DFT code. rev-vdW-DF2 made the structures and vibrations, from starts that learned potentials proposed, and r²SCAN+rVV10, optB88-vdW and RPBE are single points on those structures. optB88-vdW is close kin to rev-vdW-DF2, so their agreement shows little. RPBE has no dispersion, so it binds large fragments too weakly, to the slab and to each other. A star marks what is adsorbed. Energies are electronic, with no zero-point energy unless they say so. PET-MAD ran with D3 dispersion. The slab is W24Si60, with its lowest 48 atoms held, in a cell of 1.24 nm² by 27.5 Å, with a dipole correction. Its k-mesh is 2×2 shifted for structures and 3×3 for energies, which are extrapolated from a Gaussian smearing of 0.2 eV. Each energy had a search for lower electronic states. rev-vdW-DF2's also tested for a magnet, and the other methods have spin only where it found one. In a bond or a structure the slab's atoms are marked (s) and the layer's (l), and z is from the slab's highest atom under the layer alone. Atoms count as bonded within 1.22 times the sum of their covalent radii plus 0.1 Å, and hollows of different stacking aren't told apart. Wavenumbers are with the slab held still, so by the reduced mass the stretch of a bond to one of its atoms is too low, by up to about half where that atom is much the lighter. The layer is held still too, so the stretch of a heavy atom's bond to one of its light atoms can be several times too low. The layer's copies are spectators, and whatever the equation names is added to them. Every structure has that same count, which stay whole on the slab but are arranged anew, and its energy is taken against the layer alone, as its own search arranged it, which needn't be the lowest way. What is added can squeeze the spectators into the rest of a small cell, which can cost more than on a wide face at this coverage. Only a metal atom that is added, bare or in a complex, may bond to spectators, and not if one of its ligands is their like. Any other bond to one counts as another species, and so as another step. Whether such a layer would form, or last at a process's temperature, isn't tested here. Each reactant and product is at its lowest found, in a cell of its own with the whole layer. But SiH2Cl2* was sought by landing the free molecule, so a lower form may lie behind a barrier. A path may pass through such a form, and the values still count from the given one.", "the_layer_alone_in_rev-vdW-DF2": {"copies_by_their_bonds": {"C to 2 Si": 5, "C to 1 W": 3, "C to 1 Si and 1 W": 3, "C to 1 Si": 1}, "it_rebuilds_the_face": "It moves atoms of the slab by up to about 1.7 Å."}, "search": "The learned potential PET-MAD began 18 scans and 40 guesses with the bonds half made, tried tops in 96 further arrangements of the spectators, and refined the lowest.", "known_errors": ["Against 15 barriers of small molecules on Ru, Rh, Ir and NiAl, derived from measurements (three are those of functionals that match molecular beams, one of them RPBE), the mean absolute error was 0.41 eV (46% of the mean size) in rev-vdW-DF2, 0.50 (55%) in r²SCAN+rVV10, 0.35 (39%) in optB88-vdW and 0.16 (18%) in RPBE. On average rev-vdW-DF2 put the 7 from the gas 0.56 eV (77%) too low, the 5 splittings on the surface 0.29 eV (31%) too low and the 3 recombinations 0.28 eV (22%) too high. In rev-vdW-DF2, 29 differences between them of over 0.2 eV (0.87 on average) were 58% off, and 86% had the right sign. So rev-vdW-DF2 missed our pass mark (0.2 eV and 25%, with differences under 50% off and 85% right in sign). RPBE met it. Trends between faces are barely tested. No measured case had a halogen, a precursor or a large ligand, or was on Mo or a silicide.", "That check is of clean faces. Among spectators only two values were checked, water's binding among O on Ru and CO's barrier to burning among O on Rh (with 0.44 of a layer, against the measured 0.5), and the mean absolute error was 0.18 eV (20% of the mean size) in rev-vdW-DF2, 0.33 (37%) in r²SCAN+rVV10, 0.18 (21%) in optB88-vdW and 0.27 (30%) in RPBE. These are too few for a pass.", "A lower arrangement may exist. A fragment that is no step's reactant has seldom had such a start.", "Of 161 random states and tops on covered faces, a search twice as long from another seed found one lower by over 0.1 eV for 29 (18%), by 1.12 eV at most, and only a higher one for 25. It found one for 1 of the 2 that had none.", "In 14 random cases with no spin in the narrower cells, VASP's r²SCAN+rVV10 gave the saddles' heights over their two ends within 0.008 eV of this program's on average (1.0% of their mean size), and 0.04 eV at worst."], "outcome": "Its barrier is unknown, which doesn't show that the step is slow. At the top that was found, a spectator had reacted or been pushed off, or an atom of the slab had left its site. That may mean that the layer leaves it no room or reacts with it, or only that the search failed.", "reaction_energy_eV": {"covered": {"r²SCAN+rVV10": -1.12, "optB88-vdW": -1.14, "RPBE": -0.31, "signs": "agree"}, "clean": {"rev-vdW-DF2": -1.27, "r²SCAN+rVV10": -1.41, "optB88-vdW": -1.26, "RPBE": -1.24}}, "doubts": ["Some of these results are doubtful; see the notes after them."], "notes_on_the_results": {"doubts": ["SiH2Cl2*, with the layer, moves an atom of the slab by about 1.79 Å, so it doesn't simply lie on the face as that was cut.", "Cl*, with the layer, moves an atom of the slab by about 1.77 Å, so it doesn't simply lie on the face as that was cut.", "SiH2Cl*, with the layer, moves an atom of the slab by about 1.74 Å, so it doesn't simply lie on the face as that was cut.", "The layer itself may not last. In rev-vdW-DF2 a structure of it in which one of the slab's atoms left its site lay 1.03 eV lower, and was set aside."]}, "run_times": ["a search for a fragment's layers with the learned potential PET-MAD (140 atoms): 8,206 s on 16 vCPUs (AMD EPYC).", "anneals by molecular dynamics, and relaxations with a learned potential, and not DFT (108 atoms): 87 s on one shared H100.", "relaxations with a learned potential, and not DFT (108 atoms): 2 s on one shared H100.", "rev-vdW-DF2 relaxation of a slab in our DFT code, 4 runs (108 atoms): 245 to 382 s each on 16 vCPUs (AMD EPYC).", "rev-vdW-DF2 single point on a slab in our DFT code, with a search for lower electronic states, 4 runs (108 to 113 atoms): 23 to 426 s each on 16 vCPUs (AMD EPYC, Intel Xeon).", "a search for a fragment's poses with the learned potential PET-MAD (89 atoms): 483 s on 16 vCPUs (AMD EPYC).", "a search for a step's saddles with the learned potential PET-MAD, 2 runs (89 to 113 atoms): 1,619 to 1,870 s each on 16 vCPUs (AMD EPYC).", "a search for a fragment's poses among spectators with the learned potential PET-MAD (113 atoms): 961 s on 16 vCPUs (Intel Xeon).", "rev-vdW-DF2 search for a saddle and its ends in our DFT code, with the learned potential PET-MAD choosing the steps (113 atoms): 1,577 s on 16 vCPUs (Intel Xeon).", "r²SCAN+rVV10 single point on a slab in our DFT code, with a search for lower electronic states, 2 runs (108 to 113 atoms): 238 to 241 s each on 16 vCPUs (Intel Xeon).", "optB88-vdW single point on a slab in our DFT code, with a search for lower electronic states, 2 runs (108 to 113 atoms): 69 to 150 s each on 16 vCPUs (Intel Xeon).", "RPBE single point on a slab in our DFT code, with a search for lower electronic states, 2 runs (108 to 113 atoms): 48 to 111 s each on 16 vCPUs (AMD EPYC, Intel Xeon).", "rev-vdW-DF2 force constants of an adsorbate by finite differences in our DFT code (113 atoms): 924 s on 16 vCPUs (Intel Xeon)."]}